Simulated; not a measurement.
{"title": "On amorphous AlOF, one Al atom takes 1 hfac in exchange for the surface's halide", "sort": "ligand exchange", "process": "A model of a step in thermal atomic layer etching. Materials and reagents are varied systematically, so this pair needn't be a known or workable etch.", "surface": "amorphous AlOF. The reacting atom is one of the top Al atoms, chosen for its bonds to F. As prepared it has 4 F and 2 O as neighbours, of which 1 F is terminal. But the starting surface here is a rebuilt form that a search found, 0.21 eV below the prepared one in r²SCAN+rVV10, in which the Al atom has 4 F and 2 O as neighbours. An O and an F have also traded sites about 5 Å from that atom, which gives 0.05 eV of that gain.", "notation": "Each energy is that of its equation's right side less the left, so it's negative where energy is released. What isn't in square brackets is a gas. hfac is hexafluoroacetylacetonate.", "series": [{"series": "On fluorides and fluorinated surfaces, a metal atom takes 1 hfac in exchange for the surface's halide", "what_changes": "the surface", "here": "amorphous AlOF"}, {"series": "On amorphous AlOF, one Al atom takes 1 of an anionic ligand in exchange for the surface's halide", "what_changes": "the ligand", "here": "hfac"}, {"series": "On amorphous AlOF, one Al atom takes one hfac after another", "what_changes": "their number", "here": 1}], "method": {"slab": "The slab is the lowest of 16 melts that were quenched within about 25 ps by the learned potential PET-MAD with D3(BJ). Both its sides were relaxed in r²SCAN+rVV10 before its lowest atoms were held. For this record DFT relaxed all but the 50 held atoms of the slab's 108 (Al₃₆O₃₆F₃₆), in a periodic cell of 11.80 by 11.80 Å at 90° (1.39 nm²) that is 30 Å high.", "dft": "Plane-wave PAW DFT in our DFT code, with a cutoff of 570 eV (around which the plane waves fade out), the Γ point alone, Gaussian smearing of 0.02 eV and a dipole correction. Each gas is one molecule in a box, at the same cutoff. Structures were converged on r²SCAN+rVV10's own forces, to 0.03 eV/Å unless a doubt says otherwise, by our optimiser, in which a learned potential only chooses the next point. Each energy is then a single point with a search for lower electronic states, magnetic ones included. The values in HSE06-D3(BJ), rev-vdW-DF2, RPBE and ωB97M-V are such single points on r²SCAN+rVV10's structures, and not those methods' own minima or saddles. RPBE has no dispersion term, so can put a state that dispersion binds, as it does a large adsorbed molecule, far too high.", "search": "Each changed surface was searched with the potential PET-MAD-S 1.6, learned from r²SCAN without spin, with D3(BJ) added, in 432 to 672 relaxations from random starts, short hot dynamics, ligands placed anew and hops of anions. Only forms in which every ligand is whole and bonded to the reacting atom, and no other metal atom has moved by over 1.6 Å, were counted. Those counts include a deeper search, from new starts and with more moves of anions, for the starting surface, the surface with 1 hfac on its Al atom and 1 F fewer and the surface without its Al atom and 3 F. The prepared surface stays the start unless DFT puts another form over 0.1 eV lower. A further search began from a form of the state before that DFT had relaxed. The vacancy was also searched without the limit on moves. More starts were then made from these states' forms and their relatives' (with other ligands, or more or fewer, on this slab or a like one), and most were first relaxed and ranked with a second learned potential. Such a start led DFT to the given form of [the starting surface], [the surface without its Al atom and 3 F] and [the surface without its Al atom and 3 F, with its other metal atoms free to change sites]. This record's counts and times leave out that ranking, and the starts that weren't kept. Molecules' shapes and spins were searched with the learned potential OrbMol-v2. DFT relaxed the lowest one or few of each, and its own lowest is given. A lower form may exist."}, "known_errors": ["This sort missed our check against the temperatures at which chlorosilanes and TiCl₄ begin to etch fluoride powders, which tests only an order. Over 17 cases, the energy of an atom's whole removal from one flat face in r²SCAN+rVV10 put 28 of 38 like pairs (74%) in the measured order, where the mark was 75% and chance gives 50%. Those cases rest on seven slabs, and no other ligand or sort of surface was tested.", "A search with twice the effort and another seed led DFT to a form of one of the changed surfaces over 0.1 eV lower in 11 of 46 repeated cases (by up to 1.33 eV). Those repeats were made without any deeper search. On halides, slabs with 1.5 to 2.1 times the atoms changed 12 cases' energies by 0.076 eV on average (2.1% of their mean size), and by at most 0.22. VASP, on the same structures and where it found the same total moments, changed 26 cases' energies by 0.035 eV on average (1.3% of their mean size), and by at most 0.18. A finer k-mesh changed 24 cases' energies by 0.007 eV on average (0.2% of their mean size), and by at most 0.08.", "With two or more ligands on the atom, one search alone can miss a far lower form. ", "Molecules and crystals passed our check of the changes between like cases, against measured or tabulated enthalpies, which include the vibrations that these energies lack. r²SCAN+rVV10's mean errors, with their shares of the enthalpies' mean size, were 0.17 eV (5%) for 19 sublimations of halides, 0.10 eV (9%) for 13 gaseous dimers and adducts, 0.31 eV (33%) for 9 gas reactions that each exchange two to four F for Cl (half of it from InF₃ alone) and 0.33 eV (35%) for 4 reactions that form gaseous acetylacetonates. In the first two groups its values mostly lie above the enthalpies. On r²SCAN+rVV10's structures the four shares were 4, 8, 50 and 52% in HSE06-D3(BJ); 11, 10, 39 and 46% in rev-vdW-DF2; 43, 42, 41 and 53% in RPBE; 4, 5, 35 and 24% in ωB97M-V.", "Energies are electronic ones, extrapolated to no smearing, with no zero-point, thermal or entropy terms and no spin–orbit coupling. They hold for this slab and coverage, and the slab's size wasn't varied for this case.", "These are differences between minima. No barrier was calculated, nor any decomposition of the ligands, and each gas is the one written molecule, though some would condense or form larger ones."], "doubts": ["An amorphous surface has many unlike sites, and this is one site of one small model."], "values": [{"quantity": "energy to take up the last ligand from its acid", "definition": "[the starting surface] + Hhfac → [the surface with 1 hfac on its Al atom and 1 F fewer] + HF", "eV": {"r²SCAN+rVV10": -0.29, "HSE06-D3(BJ)": -0.19, "rev-vdW-DF2": -0.15, "ωB97M-V": -0.33}}, {"quantity": "energy for the atom to leave with its ligands", "definition": "[the surface with 1 hfac on its Al atom and 1 F fewer] → [the surface without its Al atom and 3 F] + AlF₂(hfac)", "eV": {"r²SCAN+rVV10": 4.91, "HSE06-D3(BJ)": 4.5, "rev-vdW-DF2": 3.94, "RPBE": 1.38, "ωB97M-V": 4.81}, "agreement": "The 4 methods with dispersion agree on the sign, and span 0.97 eV, or 20% of r²SCAN+rVV10's value. RPBE, without dispersion, has the same sign as r²SCAN+rVV10."}, {"quantity": "energy for the atom to leave as its plain halide", "definition": "[the starting surface] → [the surface without its Al atom and 3 F] + AlF₃", "eV": {"r²SCAN+rVV10": 5.57, "HSE06-D3(BJ)": 5.24, "rev-vdW-DF2": 4.59, "RPBE": 2.79, "ωB97M-V": 5.41}, "agreement": "The 4 methods with dispersion agree on the sign, and span 0.98 eV, or 18% of r²SCAN+rVV10's value. RPBE, without dispersion, has the same sign as r²SCAN+rVV10."}, {"quantity": "energy of the whole removal from this site", "definition": "[the starting surface] + Hhfac → [the surface without its Al atom and 3 F] + AlF₂(hfac) + HF", "eV": {"r²SCAN+rVV10": 4.62, "HSE06-D3(BJ)": 4.3, "rev-vdW-DF2": 3.78, "RPBE": 2.14, "ωB97M-V": 4.48}, "agreement": "The 4 methods with dispersion agree on the sign, and span 0.84 eV, or 18% of r²SCAN+rVV10's value. RPBE, without dispersion, has the same sign as r²SCAN+rVV10."}, {"quantity": "energy of the vacancy's healing", "definition": "[the surface without its Al atom and 3 F] → [the surface without its Al atom and 3 F, with its other metal atoms free to change sites]", "eV": {"HSE06-D3(BJ)": -0.72, "rev-vdW-DF2": -0.57, "RPBE": -0.14, "ωB97M-V": -0.73}}], "notes": ["In the search for the surface with 1 hfac on its Al atom and 1 F fewer, the learned potential met a form 0.27 eV below its own lowest, in which a ligand was no longer bonded to the reacting atom, and which DFT didn't calculate. That form was passed over, so the state may be metastable.", "With 1 hfac, 1 of the surface's own O has changed site. That state's energy includes this, on which the methods can differ much.", "Around the vacancy, 1 of the surface's own O has changed site. That state's energy includes this, on which the methods can differ much.", "The energies of leaving and removal are to the vacancy at the atom's own site. Adding the energy of healing gives them once its neighbours have moved."], "states": {"about": "All of these are r²SCAN+rVV10's, unless a key names another method. An atom's number is its place in the cell, and a bonded neighbour is any atom within about 1.3 times the sum of the covalent radii. A slab's gap and edges are those of the whole thin slab at its k-points, surface states and underside included, so they aren't the material's own. Where a molecule has no bound empty level, its LUMO is a state of its box. The dipole is the whole cell's, and is positive where its positive end is on top. Numbers differ from state to state. Positions are those of the reacting atom, its ligands and their bonded neighbours, or of the atoms around a vacancy, with the vacuum along +z.", "each": [{"state": "the starting surface", "formula": "Al₃₆O₃₆F₃₆", "other_starts_relaxed_by_dft_lie_higher_by_eV": [0.05, 0.17, 0.21], "bonded_neighbours_Å": {"Al1": "F51 1.67, F59 1.93, F38 1.97, F57 2.10, O92 1.83, O83 1.92"}, "bonds_that_tie_it_to_the_surface_Å": {"Al1": [1.83, 1.92, 1.93, 1.97, 2.1]}, "bader_charges_e": {"Al1": 2.63}, "gap_eV": {"r²SCAN+rVV10": 4.72, "HSE06-D3(BJ)": 5.81}, "band_edges_from_the_vacuum_eV": {"r²SCAN+rVV10": {"highest_filled": -8.17, "lowest_empty": -3.46}, "HSE06-D3(BJ)": {"highest_filled": -9.03, "lowest_empty": -3.23}}, "dipole_e_Å": -0.18, "positions_Å": "Al1 8.30 4.44 13.32; F38 10.25 4.76 13.24; F51 8.59 3.05 14.20; F57 8.59 6.01 14.68; F59 6.50 4.71 13.95; O83 7.48 3.70 11.75; O92 8.21 5.95 12.31"}, {"state": "the surface with 1 hfac on its Al atom and 1 F fewer", "formula": "Al₃₆C₅HO₃₈F₄₁", "other_starts_relaxed_by_dft_lie_higher_by_eV": [0.02, 0.46, 0.49, 0.5, 0.51, 0.56, 0.57], "bonded_neighbours_Å": {"Al1": "O91 1.77, O120 1.83, O82 1.85, O108 2.17, F58 1.89, F51 1.98"}, "bonds_that_tie_it_to_the_surface_Å": {"Al1": [1.77, 1.85, 1.89, 1.98]}, "ligands'_bonds_to_metal_atoms_Å": ["hfac: O108–Al1 2.17, O108–Al3 1.91, O120–Al1 1.83"], "rise_from_its_starting_place_Å": -0.05, "bader_charges_e": {"Al1": 2.62, "O108": -1.38, "O120": -1.31, "sum over the ligands": -0.89}, "gap_eV": {"r²SCAN+rVV10": 2.14, "HSE06-D3(BJ)": 3.32}, "band_edges_from_the_vacuum_eV": {"r²SCAN+rVV10": {"highest_filled": -7.58, "lowest_empty": -5.44}, "HSE06-D3(BJ)": {"highest_filled": -8.44, "lowest_empty": -5.12}}, "dipole_e_Å": 0.25, "positions_Å": "Al1 8.28 4.49 13.28; Al3 8.00 7.42 13.56; F51 10.24 4.77 13.16; F58 6.54 4.68 13.98; O82 7.52 3.67 11.80; O91 8.17 5.99 12.33; O108 8.66 6.06 14.73; C109 9.27 5.89 15.84; C110 9.66 7.17 16.59; F111 10.37 7.94 15.76; F112 8.57 7.82 16.98; F113 10.41 6.90 17.66; C114 9.64 4.66 16.33; C115 9.48 3.46 15.61; C116 10.25 2.28 16.22; F117 9.75 1.93 17.40; F118 10.27 1.21 15.42; F119 11.52 2.66 16.40; O120 8.87 3.28 14.52; H121 10.18 4.62 17.26"}, {"state": "Hhfac", "formula": "C₅H₂O₂F₆", "bonded_neighbours_Å": {"H1": "O14 1.01"}, "bader_charges_e": {"H1": 0.65, "O14": -1.16}}, {"state": "HF", "formula": "HF", "bonded_neighbours_Å": {"H1": "F2 0.92"}, "bader_charges_e": {"H1": 0.72, "F2": -0.72}}, {"state": "the surface without its Al atom and 3 F", "formula": "Al₃₅O₃₆F₃₃", "other_starts_relaxed_by_dft_lie_higher_by_eV": [0.07, 0.2, 0.29, 0.48], "bonded_neighbours_Å": {"F53": "Al2 1.87, Al7 2.02, Al22 2.11", "F55": "Al20 1.65", "O79": "Al6 1.68, Al22 1.73", "F37": "Al30 1.81, Al2 2.04", "Al22": "O79 1.73, O78 1.76, O81 1.82, O70 1.88, F53 2.11", "Al2": "O77 1.79, O100 1.83, O98 1.85, F53 1.87, F37 2.04", "Al30": "O94 1.76, O83 1.76, F37 1.81, F41 1.97, F54 2.11", "Al7": "O77 1.74, O97 1.76, O70 1.77, O83 1.82, F53 2.02"}, "gap_eV": {"r²SCAN+rVV10": 4.29, "HSE06-D3(BJ)": 5.41}, "dipole_e_Å": -0.19, "positions_Å": "Al2 20.20 7.27 13.61; Al7 21.09 7.03 10.95; Al22 18.78 5.18 10.91; Al30 23.31 5.81 12.74; F37 21.96 6.26 13.87; F53 20.14 5.91 12.34; F55 18.23 4.63 14.16; O79 19.24 3.65 11.57"}, {"state": "AlF₂(hfac)", "formula": "AlC₅HO₂F₈", "bonded_neighbours_Å": {"Al1": "F2 1.64, F3 1.64, O16 1.82, O4 1.82"}, "bader_charges_e": {"Al1": 2.61, "F2": -0.87, "F3": -0.87, "O4": -1.31, "O16": -1.31}, "homo_lumo_gap_eV": {"r²SCAN+rVV10": 3.55, "HSE06-D3(BJ)": 4.41}, "positions_Å": "Al1 7.11 9.56 8.10; F2 6.33 9.22 9.50; F3 6.27 9.94 6.75; O4 8.37 10.83 8.40; C5 9.63 10.67 8.32; C6 10.43 11.94 8.63; F7 11.75 11.74 8.53; F8 10.09 12.91 7.77; F9 10.16 12.36 9.87; C10 10.29 9.49 7.99; C11 9.55 8.34 7.71; C12 10.28 7.04 7.35; F13 11.60 7.19 7.33; F14 9.97 6.09 8.24; F15 9.88 6.63 6.14; O16 8.29 8.24 7.72; H17 11.36 9.47 7.94"}, {"state": "AlF₃", "formula": "AlF₃", "bonded_neighbours_Å": {"Al1": "F4 1.63, F3 1.63, F2 1.63"}, "bader_charges_e": {"Al1": 2.6, "F4": -0.87}}, {"state": "the surface without its Al atom and 3 F, with its other metal atoms free to change sites", "formula": "Al₃₅O₃₆F₃₃", "other_starts_relaxed_by_dft_lie_higher_by_eV": [0.17, 0.2, 0.35, 0.63, 0.95, 1.04], "bonded_neighbours_Å": {"Al34": "F50 1.65, O79 1.75, O88 1.78, O98 1.83", "F50": "Al34 1.65", "O88": "Al34 1.78, Al7 1.92, Al2 2.00, Al22 2.03", "O79": "Al34 1.75, Al6 1.76, Al22 1.91", "Al2": "O77 1.76, O98 1.86, O88 2.00, F54 1.80, F37 1.88", "F37": "Al30 1.85, Al2 1.88", "Al20": "F40 1.66, O81 1.78, O86 1.79, O98 1.84", "Al30": "O83 1.74, O94 1.74, F37 1.85, F41 1.93, F55 2.10"}, "gap_eV": {"r²SCAN+rVV10": 4.68, "HSE06-D3(BJ)": 5.76}, "dipole_e_Å": -0.18}]}, "run_times": ["r²SCAN+rVV10 relaxation in our DFT code, with the learned potential PET-MAD choosing the steps, 24 runs (104 to 121 atoms): 40 to 246 s each on 16 vCPUs (AMD EPYC, AMD EPYC 9755, Intel Xeon, Intel Xeon 6975P-C).", "r²SCAN+rVV10 single point in our DFT code, with a search for lower electronic states, 24 runs (104 to 121 atoms): 45 to 325 s each on 16 vCPUs (AMD EPYC, AMD EPYC 9755, Intel Xeon).", "search for low forms with the learned potential PET-MAD and D3(BJ), 9 runs (104 to 121 atoms): 757 to 4,545 s each on 16 vCPUs (AMD EPYC, Intel Xeon).", "search for low forms with the learned potential PET-MAD and D3(BJ) (108 atoms): 3,454 s on 32 vCPUs (AMD EPYC).", "rev-vdW-DF2 single point in our DFT code, with a search for lower electronic states, 4 runs (104 to 121 atoms): 74 to 98 s each on 16 vCPUs (AMD EPYC 9755, Intel Xeon).", "RPBE single point in our DFT code, with a search for lower electronic states, 4 runs (104 to 121 atoms): 30 to 44 s each on 16 vCPUs (AMD EPYC, AMD EPYC 9755).", "HSE06-D3(BJ) single point in our DFT code, with a search for lower electronic states, 3 runs (104 to 108 atoms): 12 to 19 s each on one H100.", "ωB97M-V single point in our DFT code, with a search for lower electronic states, 3 runs (104 to 108 atoms): 28 to 35 s each on one H100.", "HSE06-D3(BJ) single point in our DFT code, with a search for lower electronic states (121 atoms): 215 s on 16 vCPUs (AMD EPYC).", "ωB97M-V single point in our DFT code, with a search for lower electronic states (121 atoms): 851 s on 16 vCPUs (Intel Xeon).", "search for a molecule's low forms with the learned potential OrbMol-v2, 4 runs (2 to 17 atoms): 16 to 102 s each on 8 vCPUs (AMD EPYC).", "r²SCAN+rVV10 relaxation of a molecule in our DFT code, with the learned potential OrbMol-v2 choosing the steps, 4 runs (2 to 17 atoms): 12 to 27 s each on 16 vCPUs (AMD EPYC).", "r²SCAN+rVV10 single point of a molecule in our DFT code, with a search for lower electronic states, 2 runs (15 to 17 atoms): 29 to 34 s each on 16 vCPUs (AMD EPYC).", "rev-vdW-DF2 single point of a molecule in our DFT code, with a search for lower electronic states, 2 runs (15 to 17 atoms): 20 to 24 s each on 16 vCPUs (AMD EPYC).", "RPBE single point of a molecule in our DFT code, with a search for lower electronic states, 2 runs (15 to 17 atoms): 13 to 14 s each on 16 vCPUs (AMD EPYC).", "HSE06-D3(BJ) single point of a molecule in our DFT code, with a search for lower electronic states, 2 runs (15 to 17 atoms): 11 to 19 s each on one H200.", "ωB97M-V single point of a molecule in our DFT code, with a search for lower electronic states (15 atoms): 22 s on one H200.", "r²SCAN+rVV10 single point of a molecule in our DFT code, with a search for lower electronic states, 2 runs (2 to 4 atoms): 29 to 32 s each on 8 vCPUs (AMD EPYC).", "rev-vdW-DF2 single point of a molecule in our DFT code, with a search for lower electronic states, 2 runs (2 to 4 atoms): 18 s each on 8 vCPUs (AMD EPYC).", "RPBE single point of a molecule in our DFT code, with a search for lower electronic states, 2 runs (2 to 4 atoms): 9 to 10 s each on 8 vCPUs (AMD EPYC).", "HSE06-D3(BJ) single point of a molecule in our DFT code, with a search for lower electronic states, 2 runs (2 to 4 atoms): 19 to 20 s each on 8 vCPUs (AMD EPYC).", "ωB97M-V single point of a molecule in our DFT code, with a search for lower electronic states, 2 runs (2 to 4 atoms): 63 to 66 s each on 8 vCPUs (AMD EPYC).", "ωB97M-V single point of a molecule in our DFT code, with a search for lower electronic states (17 atoms): 25 s on one H100."]}